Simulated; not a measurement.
{"material": "amorphous SiO₂/largely crystalline HfO₂ with an oxide layer of 75% Ce and 25% Dy", "family": "dipole layers between amorphous silica and largely crystalline hafnia", "design": {"dopant": "Ce", "codopant": "Dy", "share": 25}, "added_cations_1e14_per_cm2": {"Ce": 5.44, "Dy": 1.81}, "method": "Learned potentials made this structure. NEP89 quenched the two films, and PET-MAD relaxed them, and then, with every mass set to 25 u, melted the middle of the stack at 5000 K, held it at 3200 K for 4.5 ps, cooled it to 1400 K in 9 ps and then to 100 K, and relaxed it. r²SCAN in our DFT code at 500 eV (PAW, Γ point, dipole correction) then relaxed it for up to 12 steps, towards 0.12 eV/Å. Atoms tagged 0 stayed where the potentials put them, and those tagged 2 moved as one body. The undoped stacks' and crystalline oxides' values were calculated beforehand in our DFT code, with the same PAW files. A threshold shift is the vacuum step of a blank, which is the same stack with a layer of HfO₂, less this stack's. The learned potential is poor for open 4f shells, so it melted Y in place of Dy, and only the DFT relaxation tells the two apart. There Dy is trivalent, with its 4f electrons held in the core, so their levels are left out of the gap.", "check_against_measurements": "This method missed its check: for six elements, differences between mean shifts were 0.32 V off, where 0.25 was allowed and predicting no change gives 0.44. That supports a large change's direction, and not its size. The other quantities are unchecked. No measured shift was compared for Ce. Measured with Dy alone, in other stacks: about −0.25 V from a 1 nm cap, of which an unknown share reached the interface (Van Elshocht et al., Journal of Vacuum Science and Technology B 27, 209, 2009).", "limits": "There is no silicon channel, gate metal or fixed charge, and the layer was put at the interface by hand. The potentials have no explicit long-range electrostatics. PET-MAD's energies favour large dipoles more than r²SCAN's do, so it probably exaggerates differences between layers. The slab's free faces can set its gap. The melt's height is fixed by an assumed volume for each oxide, which the added thickness mostly repeats.", "note": "This is one small glass. Its step scatters from glass to glass by 0.6 to 1.2 V, depending on the layer, so only the mean of many is a prediction. A state's shares are as our DFT code divides it among the atoms, and another division would give other shares.", "caution": "Some of these results are doubtful; see the notes after them.", "zero_of_the_shifts": "The blank only adds HfO₂ to HfO₂, which should shift nothing, yet its vacuum step lies 0.26 ± 0.05 V from that of the stack with no layer, for an unknown cause. So the zero of these shifts is unsure by about that much, and those from the blank were mostly more negative than the measured ones.", "threshold_shift_of_all_cells_V": {"mean": -0.391, "standard_error": 0.057, "cells": 126, "mean_from_the_stack_with_no_layer": -0.13}, "r2SCAN": {"vacuum_step_hafnia_less_silica_eV": -0.39, "slab_gap_eV": 0.825, "highest_filled_state_shares": {"Si": 0.0, "O": 0.95, "Hf": 0.04, "Ce": 0.0, "Dy": 0.0}, "lowest_empty_state_shares": {"Si": 0.0, "O": 0.03, "Hf": 0.0, "Ce": 0.96, "Dy": 0.0}, "threshold_shift_V": -0.571, "largest_force_left_eV_per_angstrom": 0.082, "dopants": {"Ce": {"effective_coordination_number": 4.17, "oxygen_bond_angstrom": 2.159, "share_of_its_oxygens_on_Si": 0.48, "share_of_its_oxygens_on_Hf": 0.44}, "Dy": {"effective_coordination_number": 6.47, "oxygen_bond_angstrom": 2.341, "share_of_its_oxygens_on_Si": 0.45, "share_of_its_oxygens_on_Hf": 0.82}}, "Si_O_Si_bridges": 38, "oxygens_on_one_Si": 20, "O_O_bonds": 0}, "structure_from_the_learned_potentials": {"cell_angstrom": [10.5, 10.5, 30.0], "elements": "Si O Si O O Si Si O Si O O O O Si O Si O O O O Si O Si O O Si Si Si O O O O Si O O Si O O O Si O O O Si O Si O O O O O O O Si Si O O O O O O O Si Si Si O Si O O Si O O Hf Hf Hf Hf Hf O O O Hf Hf O Hf Hf O O O O O O Hf O O O O O O Hf Hf O Hf O O O O O O Hf O O O Hf O Hf O Hf Hf O O O O O Hf O Hf O O O O O Hf Hf O Hf Hf O O O O O O O O Ce O O O O Dy O Ce O O O O Ce O O Ce O O Dy O Ce O Ce", "tags": "11110010100100000000010111100001010100101010001010110011000111111111001122212222211122112112121211111212111212122212112122121212122112212111212211111111111111111111111", "positions_angstrom": [[6.994, 4.776, 9.288], [2.299, 8.574, 17.82], [4.15, 4.762, 10.588], [2.457, 8.996, 13.894], [0.617, 8.298, 5.983], [5.634, 7.336, 8.664], [1.687, 7.122, 17.333], [6.863, 6.361, 9.113], [1.81, 10.469, 14.165], [8.092, 10.269, 8.059], [0.619, 5.64, 6.119], [5.145, 8.17, 9.938], [3.835, 1.949, 5.493], [0.667, 4.243, 6.949], [4.625, 6.351, 7.838], [8.202, 0.136, 6.465], [4.425, 3.103, 7.734], [7.179, 9.641, 5.653], [0.771, 4.534, 8.547], [8.822, 2.155, 8.693], [4.677, 1.736, 8.572], [5.554, 4.181, 9.846], [8.435, 2.931, 7.326], [7.534, 0.834, 15.548], [2.965, 8.184, 11.154], [8.476, 7.857, 13.255], [9.481, 6.723, 16.081], [1.352, 7.004, 6.579], [7.817, 1.752, 6.342], [5.42, 7.312, 5.491], [9.778, 3.491, 6.626], [5.496, 0.205, 12.405], [3.579, 0.453, 6.136], [3.838, 3.591, 11.632], [2.006, 3.444, 6.516], [4.484, 7.68, 11.34], [9.753, 10.49, 5.984], [1.272, 7.04, 8.212], [2.358, 1.315, 13.4], [5.799, 8.831, 6.058], [9.955, 7.977, 12.726], [2.869, 7.014, 6.03], [8.584, 7.495, 14.896], [7.788, 0.97, 9.108], [6.238, 1.427, 8.896], [0.658, 9.84, 6.481], [8.038, 4.655, 10.547], [2.009, 0.063, 5.926], [0.842, 6.287, 10.722], [0.725, 9.852, 8.09], [7.661, 0.956, 10.722], [5.206, 8.183, 12.668], [3.978, 0.544, 7.714], [3.627, 3.347, 6.338], [9.0, 4.121, 14.561], [0.978, 6.324, 18.524], [5.976, 8.555, 7.65], [4.214, 4.76, 5.74], [7.401, 4.099, 7.85], [2.976, 5.212, 9.58], [4.233, 1.291, 16.617], [3.996, 1.504, 10.016], [7.882, 5.198, 12.079], [1.444, 5.797, 9.343], [6.032, 4.021, 14.151], [6.57, 4.366, 12.617], [5.944, 9.46, 13.326], [9.54, 5.16, 15.681], [4.566, 9.791, 5.575], [4.319, 6.324, 6.235], [9.781, 2.765, 14.39], [2.045, 5.459, 13.342], [6.794, 4.327, 22.977], [9.381, 2.574, 24.076], [4.131, 9.576, 24.068], [4.912, 5.866, 16.832], [9.383, 9.574, 24.073], [8.234, 0.828, 24.501], [5.385, 6.075, 22.492], [2.663, 6.076, 22.688], [1.547, 4.327, 22.979], [4.756, 6.918, 20.472], [7.195, 0.532, 20.887], [1.523, 2.517, 20.082], [9.38, 6.073, 24.075], [5.425, 4.33, 24.452], [0.25, 1.785, 16.615], [1.284, 4.391, 20.88], [0.175, 7.829, 24.442], [1.924, 0.698, 20.923], [0.009, 9.478, 19.334], [1.548, 7.827, 22.972], [1.616, 7.753, 20.819], [8.233, 4.327, 24.503], [3.017, 6.356, 16.786], [0.174, 4.322, 24.449], [7.568, 9.196, 13.298], [9.624, 1.011, 20.365], [9.565, 0.953, 15.241], [2.343, 1.923, 16.938], [5.322, 1.539, 19.318], [6.796, 7.822, 22.973], [6.586, 7.73, 20.889], [2.66, 2.579, 22.692], [7.712, 9.145, 19.103], [4.616, 6.078, 11.398], [6.626, 4.002, 20.667], [0.136, 2.569, 22.493], [4.896, 3.536, 19.581], [7.915, 6.073, 22.682], [9.28, 7.612, 20.639], [5.382, 2.585, 22.492], [6.798, 0.827, 22.974], [2.66, 9.578, 22.68], [1.982, 9.468, 19.734], [5.424, 0.828, 24.44], [10.053, 0.753, 18.258], [5.848, 10.118, 19.659], [8.234, 7.82, 24.501], [10.447, 2.856, 19.007], [7.91, 2.579, 22.687], [2.984, 7.831, 24.499], [1.64, 0.753, 18.516], [4.131, 2.578, 24.078], [4.153, 8.874, 19.905], [1.545, 0.827, 22.974], [3.943, 5.186, 20.167], [2.984, 0.825, 24.499], [5.562, 7.621, 16.425], [0.133, 9.578, 22.488], [5.425, 7.827, 24.444], [8.949, 9.654, 20.71], [7.846, 6.942, 19.332], [2.984, 4.33, 24.509], [4.132, 6.077, 24.078], [0.274, 6.12, 20.344], [5.383, 9.573, 22.485], [5.147, 5.086, 14.968], [5.177, 2.692, 13.863], [2.967, 2.962, 18.807], [0.14, 6.072, 22.495], [9.371, 10.057, 16.783], [0.174, 0.822, 24.447], [7.907, 9.574, 22.691], [5.764, 1.969, 11.491], [2.485, 3.449, 15.689], [0.515, 7.265, 16.164], [5.566, 9.665, 14.852], [5.814, 10.072, 17.635], [3.987, 9.426, 16.285], [8.97, 5.274, 19.711], [1.44, 7.301, 12.643], [2.202, 0.189, 15.757], [7.427, 3.807, 14.999], [8.537, 7.084, 17.366], [5.494, 3.988, 17.749], [6.228, 1.825, 16.918], [7.661, 6.78, 12.324], [8.1, 1.85, 18.22], [2.764, 3.428, 13.678], [0.975, 10.136, 11.05], [5.846, 6.491, 18.82], [7.36, 9.061, 16.423], [0.186, 10.417, 14.05], [2.176, 9.958, 9.726], [9.087, 4.826, 13.084], [8.452, 2.908, 20.108]]}, "structure_after_r2SCAN": {"cell_angstrom": [10.5, 10.5, 30.0], "elements": "Si O Si O O Si Si O Si O O O O Si O Si O O O O Si O Si O O Si Si Si O O O O Si O O Si O O O Si O O O Si O Si O O O O O O O Si Si O O O O O O O Si Si Si O Si O O Si O O Hf Hf Hf Hf Hf O O O Hf Hf O Hf Hf O O O O O O Hf O O O O O O Hf Hf O Hf O O O O O O Hf O O O Hf O Hf O Hf Hf O O O O O Hf O Hf O O O O O Hf Hf O Hf Hf O O O O O O O O Ce O O O O Dy O Ce O O O O Ce O O Ce O O Dy O Ce O Ce", "tags": "11110010100100000000010111100001010100101010001010110011000111111111001122212222211122112112121211111212111212122212112122121212122112212111212211111111111111111111111", "positions_angstrom": [[6.952, 4.765, 9.279], [2.116, 8.145, 17.78], [4.106, 4.698, 10.597], [2.372, 8.686, 13.881], [0.617, 8.298, 5.983], [5.634, 7.336, 8.664], [1.504, 6.694, 17.316], [6.863, 6.361, 9.113], [1.714, 10.172, 14.099], [8.092, 10.269, 8.059], [0.619, 5.64, 6.119], [5.089, 8.116, 9.947], [3.835, 1.949, 5.493], [0.667, 4.243, 6.949], [4.625, 6.351, 7.838], [8.202, 0.136, 6.465], [4.425, 3.103, 7.734], [7.179, 9.641, 5.653], [0.771, 4.534, 8.547], [8.822, 2.155, 8.693], [4.677, 1.736, 8.572], [5.509, 4.184, 9.827], [8.435, 2.931, 7.326], [7.403, 0.533, 15.477], [2.873, 8.129, 11.152], [8.391, 7.57, 13.319], [9.323, 6.316, 16.087], [1.352, 7.004, 6.579], [7.817, 1.752, 6.342], [5.42, 7.312, 5.491], [9.778, 3.491, 6.626], [5.595, 0.064, 12.444], [3.579, 0.453, 6.136], [3.799, 3.499, 11.61], [2.006, 3.444, 6.516], [4.387, 7.62, 11.327], [9.753, 10.49, 5.984], [1.272, 7.04, 8.212], [2.328, 0.958, 13.288], [5.799, 8.831, 6.058], [9.886, 7.652, 12.836], [2.869, 7.014, 6.03], [8.414, 7.088, 14.916], [7.788, 0.97, 9.108], [6.238, 1.427, 8.896], [0.658, 9.84, 6.481], [7.971, 4.533, 10.538], [2.009, 0.063, 5.926], [0.805, 6.223, 10.702], [0.725, 9.852, 8.09], [7.665, 0.92, 10.72], [5.131, 8.082, 12.653], [3.978, 0.544, 7.714], [3.627, 3.347, 6.338], [8.876, 3.767, 14.533], [0.77, 5.886, 18.485], [5.976, 8.555, 7.65], [4.214, 4.76, 5.74], [7.401, 4.099, 7.85], [2.96, 5.178, 9.566], [4.026, 0.912, 16.656], [4.01, 1.469, 10.017], [7.786, 4.985, 12.091], [1.445, 5.79, 9.325], [5.914, 3.762, 14.119], [6.455, 4.156, 12.592], [5.907, 9.289, 13.384], [9.439, 4.754, 15.684], [4.566, 9.791, 5.575], [4.319, 6.324, 6.235], [9.598, 2.387, 14.321], [1.935, 5.117, 13.33], [6.546, 3.812, 22.951], [9.133, 2.058, 24.049], [3.883, 9.061, 24.042], [4.728, 5.505, 16.826], [9.135, 9.058, 24.047], [7.986, 0.312, 24.475], [5.137, 5.559, 22.466], [2.415, 5.56, 22.662], [1.299, 3.811, 22.953], [4.534, 6.473, 20.442], [6.973, 0.013, 20.867], [1.307, 2.022, 20.076], [9.132, 5.557, 24.049], [5.177, 3.814, 24.426], [0.051, 1.38, 16.585], [1.049, 3.891, 20.85], [-0.073, 7.313, 24.415], [1.689, 0.192, 20.896], [-0.203, 9.003, 19.29], [1.3, 7.312, 22.946], [1.408, 7.262, 20.786], [7.985, 3.811, 24.477], [2.821, 5.9, 16.781], [-0.074, 3.807, 24.423], [7.521, 8.939, 13.415], [9.404, 0.513, 20.327], [9.428, 0.564, 15.175], [2.138, 1.564, 16.936], [5.155, 1.122, 19.294], [6.548, 7.306, 22.947], [6.38, 7.208, 20.856], [2.412, 2.063, 22.666], [7.487, 8.666, 19.049], [4.495, 6.015, 11.442], [6.408, 3.526, 20.633], [-0.112, 2.053, 22.467], [4.688, 3.099, 19.505], [7.667, 5.557, 22.655], [9.079, 7.126, 20.583], [5.134, 2.069, 22.466], [6.55, 0.311, 22.948], [2.412, 9.062, 22.654], [1.764, 8.989, 19.709], [5.176, 0.313, 24.414], [9.86, 0.283, 18.221], [5.641, 9.69, 19.598], [7.986, 7.304, 24.475], [10.239, 2.36, 18.988], [7.662, 2.063, 22.661], [2.736, 7.315, 24.472], [1.451, 0.294, 18.472], [3.883, 2.063, 24.052], [3.959, 8.441, 19.842], [1.297, 0.311, 22.948], [3.738, 4.754, 20.097], [2.736, 0.31, 24.473], [5.334, 7.267, 16.397], [-0.115, 9.062, 22.462], [5.177, 7.312, 24.418], [8.731, 9.159, 20.691], [7.64, 6.447, 19.313], [2.736, 3.814, 24.483], [3.884, 5.562, 24.051], [0.073, 5.63, 20.31], [5.135, 9.057, 22.459], [4.99, 4.772, 14.937], [5.1, 2.416, 13.789], [2.756, 2.513, 18.808], [-0.108, 5.556, 22.468], [9.195, 9.638, 16.693], [-0.074, 0.306, 24.421], [7.659, 9.058, 22.665], [5.732, 1.838, 11.498], [2.306, 3.047, 15.626], [0.343, 6.889, 16.146], [5.439, 9.42, 14.891], [5.632, 9.701, 17.583], [3.806, 9.092, 16.277], [8.76, 4.775, 19.683], [1.397, 7.02, 12.675], [2.05, -0.116, 15.691], [7.292, 3.517, 14.962], [8.353, 6.642, 17.355], [5.311, 3.568, 17.69], [6.055, 1.432, 16.832], [7.551, 6.555, 12.346], [7.88, 1.358, 18.207], [2.663, 3.111, 13.628], [0.756, 10.08, 11.063], [5.632, 6.065, 18.76], [7.193, 8.65, 16.464], [0.101, 10.126, 13.942], [2.037, 9.946, 9.837], [8.97, 4.54, 13.085], [8.233, 2.418, 20.084]]}, "notes_on_the_results": {"known_limit": "Where our DFT code holds a lanthanide's 4f shell in the core, it uses pslibrary's PAW files with an added f projector. That projector was set by agreement with VASP, so a repeat in VASP isn't wholly independent. "}, "run_times": ["melt and quench of 2 cells with the learned potential PET-MAD, 64 runs (167 atoms): 2,269 to 6,037 s each on 4 vCPUs (AMD EPYC, Intel Xeon).", "r²SCAN relaxation in our DFT code, 127 runs (167 atoms): 453 to 4,989 s each on 16 vCPUs (AMD EPYC, Intel Xeon).", "HSE06 single point in our DFT code, 4 runs (167 atoms): 740 to 1,771 s each on 16 vCPUs (Intel Xeon).", "r²SCAN relaxation in our DFT code, with no result as it passed its time limit: 21,604 s on 16 vCPUs (Intel Xeon)."]}